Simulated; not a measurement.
{"formula": "Mg2P2O7", "space_group": "C2/m", "property": "quasiparticle band gap", "method": {"name": "G₀W₀ from r²SCAN, without phonons or spin–orbit coupling", "program": "dft", "known_error": "In our tests on 11 crystals to which it gave over 7 eV, G₀W₀ from r²SCAN missed the measured band gap by 0.45 eV on average and by up to 0.9, and was too wide in all five oxides and too narrow in three of four fluorides."}, "notes": ["Excitons absorb light below this gap: by some tens of meV in a covalent semiconductor, by up to several tenths of an eV in an oxide, and by 1 to 4 eV where molecular ions or separate groups, such as NO₂⁻ or VO₄³⁻, hold them.", "The DFT code gives the quasiparticle levels, and our own scripts extrapolate them in plane waves and k-points and interpolate them onto a denser mesh of k-points.", "Coordinates of k are in the reciprocal axes of the conventional cell."], "structure": {"cell": {"a": 6.462, "b": 8.288, "c": 4.507, "beta": 103.66}, "sites": [["Mg", "4g", 0, 0.3121, 0], ["P", "4i", 0.2198, 0, 0.4065], ["O", "2c", 0, 0, 0.5], ["O", "4i", 0.3811, 0, 0.7131], ["O", "8j", 0.2264, 0.1524, 0.2203]], "relaxed_in": "r²SCAN", "starting_structure": "a calculated one from the Materials Project"}, "values": {"band_gap_eV": 9.21, "gap_type": "indirect", "valence_top_at": "zone-boundary point k = (0, 0, 0.5)", "conduction_bottom_at": "Γ", "least_direct_gap_eV": 9.45, "least_direct_gap_at": "Γ", "numerical_error_eV": 0.09, "quasiparticle_weight_at_valence_top": 0.82, "quasiparticle_weight_at_conduction_bottom": 0.87, "gap_between_the_same_states_in_r²SCAN_eV": 6.34, "gap_between_the_same_states_with_bare_exchange_eV": 16.3}, "ground_state": {"method": "r²SCAN", "program": "dft", "energy_above_hull_meV_per_atom": 0, "band_gap_eV": 6.34, "magnetic_order": "none"}, "notes_on_the_results": {"notes": ["On 64 k-points, with the screening and the empty bands cut off at 100 eV, G₀W₀'s gap is an unconverged 8.60 eV. Extrapolating the mesh, from 24 and 64 points, changes that by −0.01 eV. Extrapolating the basis, by runs with harder PAW files and cutoffs of up to 260 eV on a coarser mesh, and by a remainder that is fitted to higher cutoffs in small cells, changes it by +0.62 eV. The numerical error is about ±0.09 eV, mostly from the basis.", "Leaving out phonons usually makes so wide a gap wider than the real one, but G₀W₀ itself can fall short here, and the two errors then partly cancel: against measured gaps with the phonons' narrowing removed, G₀W₀ from r²SCAN was 0.3 eV too narrow in MgO and 0.9 in LiF."]}, "run_times": {"this_property": ["G₀W₀@r²SCAN quasiparticle energies with their ground state, 5 runs (11 atoms): from 10 s (2×2×2 k-mesh, 302 bands, 100 eV screening cutoff) to 44 s (2×2×2 k-mesh, 1,152 bands, 260 eV screening cutoff) on 4 vCPUs (AMD EPYC), summing to 1.8 min.", "G₀W₀@r²SCAN quasiparticle energies with their ground state (11 atoms, 4×4×4 k-mesh, 302 bands, 100 eV screening cutoff): 15 s on 16 vCPUs (AMD EPYC).", "r²SCAN single point with band energies (11 atoms, 80 k-points, bands at 24 k-points): 8 s on 4 vCPUs (AMD EPYC).", "Together these used 12 vCPU-minutes."]}}